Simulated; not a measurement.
{"formula": "BaCa2Ge2", "space_group": "P2_1/m", "property": "electric field gradients and quadrupole couplings", "method": {"name": "r²SCAN", "program": "dft", "known_error": "In our tests on 74 crystals, 83 quadrupole couplings of various elements lay typically 10% from the measured ones, and within 25% four times in five, though small ones can be far off."}, "notes": ["The gradients are for atoms at rest. Vzz is the tensor's principal value of largest size. A coupling is the size of eQVzz/h, for the isotope's tabulated quadrupole moment Q (Stone, IAEA, INDC(NDS)-0833, 2021). A site's number counts its element's sites in the structure's order."], "caution": "Some of these results are doubtful; see the notes after them.", "values": {"sites": {"Ba": {"Vzz_1e21_V_per_m2": 6.41, "asymmetry": 0.01, "Vzz_axis": "at 53° to its shortest bond (to Ge)", "isotope": "137Ba", "quadrupole_coupling_size_MHz": 36.6, "highest_NQR_line_MHz": 18.3}, "Ca1": {"Vzz_1e21_V_per_m2": 2.29, "asymmetry": 0.43, "isotope": "43Ca", "quadrupole_coupling_size_MHz": 2.26, "highest_NQR_line_MHz": 0.475}, "Ca2": {"Vzz_1e21_V_per_m2": 0.51, "asymmetry": 0.39, "isotope": "43Ca", "quadrupole_coupling_size_MHz": 0.505, "highest_NQR_line_MHz": 0.107}, "Ge1": {"Vzz_1e21_V_per_m2": -2.0, "asymmetry": 0.4, "isotope": "73Ge", "quadrupole_coupling_size_MHz": 9.47, "highest_NQR_line_MHz": 1.56}, "Ge2": {"Vzz_1e21_V_per_m2": 15.4, "asymmetry": 0.92, "isotope": "73Ge", "quadrupole_coupling_size_MHz": 72.8, "highest_NQR_line_MHz": 11.3}}}, "structure": {"cell": {"a": 5.327, "b": 4.722, "c": 12.314, "beta": 95.74}, "sites": [["Ba", "2e", 0.1886, 0.25, 0.2471], ["Ca", "2e", 0.3331, 0.25, 0.88], ["Ca", "2e", 0.7507, 0.25, 0.5038], ["Ge", "2e", 0.2824, 0.25, 0.641], ["Ge", "2e", 0.8585, 0.25, 0.987]], "relaxed_in": "r²SCAN", "starting_structure": "a calculated one from the Alexandria database"}, "ground_state": {"method": "r²SCAN", "program": "dft", "energy_above_hull_meV_per_atom": 71, "magnetic_order": "none"}, "notes_on_the_results": {"notes": ["At Ca1, Ca2, Ge1 and Ge2, a coarser mesh of k-points may change the gradient by up to a quarter, or by 0.04 × 10²¹ V/m² where it is small.", "Where the asymmetry is near 1, Vzz's sign and axis say little."]}, "run_times": {"this_property": ["r²SCAN single point with electric field gradients, 2 runs (10 atoms): 20 s (648 k-points) and 37 s (1,320 k-points) on 16 vCPUs (AMD EPYC)."]}}